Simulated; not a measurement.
{"film": "densified amorphous SiO₂", "gas": "Ne", "method": "Plane-wave PAW DFT in VASP 6.6.1, at Γ, in fixed periodic cells with one neutral molecule or atom of the gas. The learned potential PET-MAD-S 1.6, with D3, proposed the sites and paths, and chose the optimiser's steps. Any structure here was then relaxed on r²SCAN+rVV10's own forces, with a cutoff of 400 eV and VASP's standard PAW datasets for most non-metals. Those settings also gave the vibrations, and leave multiple bonds such as N₂'s about 1% too long. Energies are single points at those structures, with more accurate datasets and a cutoff of 600 eV, in r²SCAN+rVV10, rev-vdW-DF2, PBE0-D3(BJ) and r²SCAN. The last lacks long-range dispersion, and any of them may prefer another site or path than the first's. Spin is assumed to be absent. Energies have no zero-point or thermal term, unless they say so.", "cells": "The film is modelled by 5 periodic cells, with no surface, which were chosen from 12 for a low energy and a wide gap. Each was built from chosen groups, with no dangling bond, by Wooten, Winer and Weaire's bond switching on our own rough springs, at a chosen 2.7 g/cm³, so its chemistry is assumed, and a deposited film has more defects. The learned potential PET-MAD-S 1.6 then relaxed each, with or without a brief anneal, and kept whichever of 40 or more local disturbances lowered it, and r²SCAN+rVV10 relaxed it to zero stress. This case tried 5 of them, with their atoms relaxed again in VASP.", "check_against_measurements": "This case has no verdict of its own. r²SCAN+rVV10's medians, with zero-point energy, were compared with measurements by marks that were set beforehand. For He, Ne, H₂, O₂, Ar and N₂ in plain, melt-quenched amorphous SiO₂ they're 0.07 eV from silica glass's heats of solution on average, and five bind too strongly. That passes the mark of 0.1 eV, but is 64% of their mean size, so it shows little more than that they're small. SiO₂ of ordinary density that was built by bond switching does the same.", "known_errors": "These are in r²SCAN+rVV10, with percentages of the values' mean size. A case's cells scatter by 0.12 eV (33%) on average, as a standard deviation, so a median of five is itself rough. In cells of 22 films, nearly all of light elements, eight k-points, relaxing at the final settings, or single points in a second code (our DFT code) each moved the value by at most 0.006 eV (under 2%) on average, as did eight copies of the cell with one molecule, in the learned potential. A harder search from another seed found a site more than 0.05 eV lower in 1 of 30 cells, by 0.38 eV (57% of that one).", "film_alone": {"atoms_in_a_cell": {"Si": 40, "O": 80}, "density_g_per_cm3": 2.55, "median_gap_at_Γ_eV": {"r²SCAN+rVV10": 6.13, "rev-vdW-DF2": 5.42, "PBE0-D3(BJ)": 8.2, "r²SCAN": 6.24}}, "definitions": "A cell's energy of solution is that of moving one molecule or atom from the vacuum to the lowest site found in that cell, and is negative where it binds. The gas has to stay whole, with no new covalent bond, though it may bind to a metal's ion, and H₂O, NH₃, HF and H₂ to any cation. The potential relaxed it from dozens of starts in each cell, and r²SCAN+rVV10 from the lowest few of those. A real film also has rare sites that cells so small lack, which could hold the first of a gas more tightly. The gas's vibrations are harmonic, with the film held. One whose force constant is negative or under 0.05 eV/Å² is listed as soft, and is raised to that wherever it's used. The film's strain energy is that of its atoms as they stand, with the gas taken away, minus the relaxed film's. Two of the film's atoms count as bonded up to 0.33 Å beyond their covalent radii's sum, but not a metal to a metal, Si or Ge, nor two cations that only share an edge. A bond is listed as broken or made only if their distance also changes by more than 0.5 Å.", "cells_with_a_value": 5, "median_energy_of_solution_eV": {"r²SCAN+rVV10": -0.14, "rev-vdW-DF2": -0.07, "PBE0-D3(BJ)": -0.03, "r²SCAN": -0.03}, "methods_with_dispersion_agree": {"on_the_sign": true, "spread_eV": 0.11, "as_a_percent_of_r²SCAN+rVV10's": 79}, "r²SCAN+rVV10's_median_with_the_gas's_zero-point_energy_eV": -0.13, "by_cell": {"cell 1": {"energy_above_the_free_gas_eV": {"r²SCAN+rVV10": -0.08, "rev-vdW-DF2": 0.06, "PBE0-D3(BJ)": 0.09, "r²SCAN": 0.05}, "r²SCAN+rVV10": {"zero-point_energy_above_the_free_gas's_eV": 0.02, "gas's_wavenumbers_per_cm": [90, 120, 170], "nearest_contacts_Å": "Ne···O 2.71, Ne···O 2.82, Ne···O 2.83, Ne···O 2.84, Ne···O 2.87, Ne···O 2.91", "gas's_Bader_charge": -0.03, "from_its_centre_to_the_untouched_film's_nearest_atom_Å": 2.63, "film's_largest_move_Å": "O 0.09", "film's_strain_energy_eV": 0.01, "film's_bonds_changed": "none", "film's_atoms_within_4_Å_of_that_centre": "O -1.75 -1.70 -1.18; O 1.33 -0.11 2.49; O 2.61 0.91 -0.58; O 0.70 2.72 -0.44; O 0.76 -2.55 -1.07; O -1.94 2.16 0.17; O -2.71 -0.43 1.01; O 0.08 2.23 1.94; Si -0.53 2.86 0.58; O 0.59 -2.62 1.53; Si 1.85 2.08 -1.37; O 2.74 -1.52 0.28; Si 1.62 -2.70 0.29; Si -0.54 -2.39 -2.01; Si 0.28 1.03 3.00; Si -2.66 -1.80 0.15; O 1.19 1.38 -2.69; O -1.19 0.40 3.10; Si 3.38 -0.47 -0.79; O -0.23 -1.43 -3.27; Si -2.67 0.03 2.57; O -1.03 2.63 -2.41; O -2.04 -2.92 1.12"}}, "cell 2": {"energy_above_the_free_gas_eV": {"r²SCAN+rVV10": -0.18, "rev-vdW-DF2": -0.12, "PBE0-D3(BJ)": -0.1, "r²SCAN": -0.08}, "r²SCAN+rVV10": {"zero-point_energy_above_the_free_gas's_eV": 0.01, "gas's_wavenumbers_per_cm": [40, 50, 70], "nearest_contacts_Å": "Ne···O 3.03, Ne···O 3.05, Ne···O 3.17, Ne···O 3.19, Ne···O 3.25, Ne···O 3.29", "gas's_Bader_charge": -0.02, "from_its_centre_to_the_untouched_film's_nearest_atom_Å": 3.02, "film's_largest_move_Å": "O 0.01", "film's_strain_energy_eV": 0.0, "film's_bonds_changed": "none", "film's_atoms_within_4_Å_of_that_centre": "O -0.46 -2.76 -1.17; O 0.27 3.02 0.33; O 2.24 0.55 2.18; O 2.22 -0.68 -2.19; O -0.68 -0.79 -3.07; O 1.20 1.74 -2.52; O -1.75 2.09 1.90; O 0.17 -0.91 3.24; O 2.74 2.10 0.15; O -1.45 1.68 -2.67; O -3.54 -0.41 0.21; O 2.48 -2.60 -0.30; Si 1.80 -0.72 3.06; Si 3.18 -1.38 -1.07; Si 3.35 0.93 1.05; O 3.65 -0.30 0.05; Si -0.68 -2.39 -2.74; Si -0.89 3.40 1.41; Si -1.89 0.27 -3.32; O 0.66 -3.62 1.12; O 2.41 -2.01 2.29; Si 2.29 0.68 -3.08; Si 1.86 3.44 0.28; O -3.12 -0.18 -2.41; Si -0.12 2.50 -3.06; Si -0.38 -3.95 -0.06"}}, "cell 3": {"energy_above_the_free_gas_eV": {"r²SCAN+rVV10": -0.14, "rev-vdW-DF2": -0.07, "PBE0-D3(BJ)": -0.03, "r²SCAN": -0.03}, "r²SCAN+rVV10": {"zero-point_energy_above_the_free_gas's_eV": 0.01, "gas's_wavenumbers_per_cm": [50, 80, 110], "nearest_contacts_Å": "Ne···O 2.83, Ne···O 2.90, Ne···O 2.93, Ne···O 2.96, Ne···O 3.00, Ne···O 3.01", "gas's_Bader_charge": -0.02, "from_its_centre_to_the_untouched_film's_nearest_atom_Å": 2.8, "film's_largest_move_Å": "O 0.04", "film's_strain_energy_eV": 0.0, "film's_bonds_changed": "none", "film's_atoms_within_4_Å_of_that_centre": "O 0.15 1.29 -2.51; O -0.35 -2.77 0.78; O 1.86 0.68 2.15; O 2.02 -1.82 1.18; O -1.99 1.86 -1.26; O -2.97 0.13 0.48; O 0.81 2.70 1.07; O -1.39 -2.43 -1.60; Si 2.49 -0.77 2.32; Si -1.60 -3.13 -0.15; O 0.88 -1.72 -2.95; Si 2.20 2.17 1.70; Si -3.31 1.14 -0.74; Si -1.09 2.35 -2.48; Si 1.11 -3.14 1.35; O 2.78 0.69 -2.21; Si 1.69 1.67 -2.87; O -1.56 0.87 3.37; O -2.93 -2.54 0.53; Si -0.53 -2.53 -2.97; O 3.26 2.16 0.47; Si -3.55 -1.20 1.20"}}, "cell 4": {"energy_above_the_free_gas_eV": {"r²SCAN+rVV10": -0.17, "rev-vdW-DF2": -0.1, "PBE0-D3(BJ)": -0.08, "r²SCAN": -0.06}, "r²SCAN+rVV10": {"zero-point_energy_above_the_free_gas's_eV": 0.01, "gas's_wavenumbers_per_cm": [40, 70, 80], "nearest_contacts_Å": "Ne···O 3.03, Ne···O 3.03, Ne···O 3.04, Ne···O 3.13, Ne···O 3.13, Ne···O 3.21", "gas's_Bader_charge": -0.02, "from_its_centre_to_the_untouched_film's_nearest_atom_Å": 3.02, "film's_largest_move_Å": "O 0.01", "film's_strain_energy_eV": 0.0, "film's_bonds_changed": "none", "film's_atoms_within_4_Å_of_that_centre": "O -1.87 -1.12 -2.10; O -1.49 -1.06 2.42; O 2.89 0.95 0.06; O 0.97 2.93 0.47; O 2.52 -1.39 -1.22; O -0.18 0.55 -3.16; O -3.16 -0.19 0.58; O 1.21 -1.12 2.77; O 0.46 -2.11 -2.48; Si -0.58 -1.03 -3.10; O -2.06 -2.64 0.47; Si -2.70 -1.50 1.42; Si 2.36 2.48 -0.24; Si -0.27 -1.11 3.47; Si 3.55 -0.18 -0.92; O 0.42 -3.69 0.61; O 2.20 2.58 -1.86; Si 2.04 -2.40 -2.41"}}, "cell 5": {"energy_above_the_free_gas_eV": {"r²SCAN+rVV10": -0.14, "rev-vdW-DF2": -0.04, "PBE0-D3(BJ)": -0.03, "r²SCAN": -0.03}, "r²SCAN+rVV10": {"zero-point_energy_above_the_free_gas's_eV": 0.02, "gas's_wavenumbers_per_cm": [70, 90, 110], "nearest_contacts_Å": "Ne···O 2.79, Ne···O 2.82, Ne···O 2.83, Ne···O 2.99, Ne···O 3.06, Ne···O 3.10", "gas's_Bader_charge": -0.02, "from_its_centre_to_the_untouched_film's_nearest_atom_Å": 2.77, "film's_largest_move_Å": "O 0.04", "film's_strain_energy_eV": 0.0, "film's_bonds_changed": "none", "film's_atoms_within_4_Å_of_that_centre": "O -0.50 -0.63 2.67; O 1.46 1.80 -1.62; O 0.11 -2.41 -1.48; O -1.77 2.40 0.22; O -2.92 0.39 -0.85; O 3.08 0.34 0.11; Si 2.54 1.77 -0.42; O -2.77 0.39 1.73; Si -2.97 1.35 0.43; O 1.93 2.55 0.85; O -2.42 -2.24 -0.80; O -1.68 -0.95 -2.80; Si -2.86 -0.96 -1.69; Si 1.12 -3.30 -0.57; O 1.32 1.21 3.06; O -0.89 2.22 -2.64; Si 0.90 -0.30 3.46; O 1.20 -3.21 1.08; Si -2.10 -0.43 2.95; Si -0.61 -2.18 -2.91; Si 0.67 2.10 -2.99; O 2.57 -2.81 -1.08"}}}, "run_times": ["r²SCAN+rVV10 relaxation and vibrations of the free gas, in VASP (1 atoms): 50 s on 16 vCPUs (AMD EPYC).", "single points in r²SCAN+rVV10, then rev-vdW-DF2, then r²SCAN, then PBE0-D3(BJ), in VASP, 16 runs (1 to 121 atoms): 209 to 2,176 s each on 16 vCPUs (AMD EPYC, Intel Xeon).", "r²SCAN+rVV10 relaxation of the film alone, in VASP, 8 runs (120 atoms): 204 to 468 s each on 16 vCPUs (AMD EPYC, Intel Xeon).", "the search for sites and paths with the learned potential PET-MAD-S 1.6, 5 runs (121 atoms): 1,625 to 2,283 s each on 16 vCPUs (AMD EPYC, Intel Xeon).", "r²SCAN+rVV10 relaxation of the gas at a site, in VASP, 20 runs (121 atoms): 154 to 362 s each on 16 vCPUs (AMD EPYC, Intel Xeon).", "r²SCAN+rVV10 search for the saddle at a top, in VASP, 19 runs (121 atoms): 279 to 845 s each on 16 vCPUs (AMD EPYC, Intel Xeon).", "r²SCAN+rVV10 relaxations from both sides of the highest top, in VASP, 5 runs (121 atoms): 944 to 1,455 s each on 16 vCPUs (AMD EPYC, Intel Xeon).", "single points in r²SCAN+rVV10, in VASP, 10 runs (120 atoms): 240 to 430 s each on 16 vCPUs (AMD EPYC, Intel Xeon).", "r²SCAN+rVV10 vibrations of the gas in the held film, in VASP, 10 runs (121 atoms): 414 to 737 s each on 16 vCPUs (AMD EPYC, Intel Xeon)."]}